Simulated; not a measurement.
{"material": "amorphous Al₇₀Si₂₂Sr₈ oxide", "family": "silicate glasses and oxynitrides", "design": {"base": "Al", "second": "Sr", "second_percent": 8, "third": "Si", "third_percent": 22, "fourth": null, "fourth_percent": 0, "nitrogen": 0}, "nominal_atomic_percent": {"Al": 27.24, "O": 61.09, "Si": 8.56, "Sr": 3.11}, "method": "One cell of this glass, which learned potentials quenched from the melt and DFT then relaxed. One cell's values scatter about the glass's. Springs kept the hot anions from pairing. So fast a quench leaves more disorder than a real glass has, and the composition may really crystallise or unmix. VASP then calculated the cells in r²SCAN+rVV10 at one k-point, without spin. A cell counts as relaxed if no force is over 0.15 eV/Å. A learned potential proposes how the ions follow a strain or a field, and directions in which it slides are pinned. That can leave one cell's modulus a fifth too high. The moduli are Voigt's averages, an upper bound. Neighbours are counted within 1.32 times the cation's usual distance to its three nearest anions, and their means are over the cations. The mean bond length averages each kind of bond's median. The formation energy is from the elements' crystals and molecules, whose runs had their own cutoff and k-meshes, with no correction. The electrons' responses are plain r²SCAN's. The spectrum is of independent electrons on a finer mesh, with the empty bands raised by HSE06's shift. Tauc's line is fitted where α is 30,000 to 200,000 per cm, and no gap is given where it ends well below the cells' lowest transitions. The index is at 633 nm, from ε∞ in a finite field, with that spectrum's dispersion.", "check_against_measurements": {"summary": "Against measurements on dense films and bulk glasses of oxides and oxynitrides, this method's mean error, and its root-mean-square error in a change, were: density 1% low and 5% (45 cases); Young's modulus 18% low and 21% (29 cases); index 1% high and 3% (34 cases); dielectric constant κ 3% low and 37% (76 cases); Tauc gap 13% low and 23% (31 cases, and 1 with no value). Over amorphous materials of all sorts, they were 1% high and 2% for 50 bond lengths, and 1% high and 13% for 53 coordination numbers. No formation energy or thermal conductivity was compared.", "properties": {"density": {"bar": "met", "least_change_taken_as_resolved": "12%"}, "Young's modulus": {"bar": "missed, with an error in a change of 21% (23% among films), against a bar of 11% and 64% for predicting no change", "least_change_taken_as_resolved": "26%"}, "refractive index": {"bar": "missed, with an error in a change of 4.1% among films, against a bar of 3.5% and 19% for predicting no change", "least_change_taken_as_resolved": "7%"}, "dielectric constant κ": {"bar": "missed, with an error in a change of 37% (45% among films), against a bar of 15% and 90% for predicting no change", "least_change_taken_as_resolved": "45%"}, "Tauc gap": {"bar": "missed, with an error in a change of 23%, against a bar of 9% and 39% for predicting no change", "least_change_taken_as_resolved": "26%"}, "mean bond length": {"bar": "missed, with an error in a change of 2.7% among films, against a bar of 2% and 22% for predicting no change", "least_change_taken_as_resolved": "4%"}, "mean coordination number": {"bar": "missed, with an error in a change of 13% (15% among films), against a bar of 10% and 69% for predicting no change", "least_change_taken_as_resolved": "17%"}}}, "atoms_in_the_cell": {"Al": 28, "O": 62, "Si": 8, "Sr": 4}, "density_g_per_cm3": 2.982, "youngs_modulus_gpa": 85.97, "mean_coordination": 4.4, "mean_bond_length_angstrom": 1.89, "formation_energy_ev_per_atom": -3.182, "static_dielectric_constant": 7.613, "refractive_index": 1.612, "tauc_gap_ev": 5.786, "bulk_modulus_gpa": 65.802, "shear_modulus_gpa": 33.523, "electronic_dielectric_constant": 2.562, "hse06_gap_between_levels_at_gamma_ev": 5.076, "failures": [], "structure_from_the_learned_potential": {"cubic_cell_side_angstrom": 10.892, "positions_angstrom": {"Al": [[8.222, 7.671, 1.617], [6.791, 0.819, 0.188], [1.088, 0.399, 5.675], [3.523, 6.003, 8.378], [7.812, 8.51, 9.651], [5.551, 10.063, 7.882], [5.529, 8.985, 0.033], [2.666, 8.278, 10.341], [8.686, 5.083, 3.229], [6.192, 6.859, 3.723], [3.325, 4.982, 3.602], [9.43, 0.227, 9.937], [7.47, 5.362, 6.122], [10.36, 6.327, 6.993], [5.281, 3.834, 8.663], [4.039, 1.168, 4.555], [8.604, 5.278, 9.207], [0.069, 2.385, 0.369], [1.892, 0.597, 10.151], [10.348, 7.267, 9.894], [0.674, 4.308, 8.819], [10.14, 9.383, 7.656], [2.132, 5.139, 5.993], [4.813, 3.537, 5.901], [3.463, 1.263, 7.554], [2.779, 3.094, 9.944], [0.243, 8.33, 1.46], [2.502, 2.492, 1.971]], "O": [[10.875, 1.701, 5.996], [0.857, 7.77, 2.981], [6.249, 9.26, 9.285], [4.847, 5.82, 3.432], [7.09, 7.041, 5.36], [9.383, 9.362, 9.59], [8.299, 3.703, 2.275], [7.569, 6.39, 2.654], [0.68, 1.938, 2.058], [0.152, 0.803, 10.458], [5.374, 2.243, 4.887], [0.668, 9.869, 6.609], [1.113, 0.077, 3.978], [3.017, 4.141, 2.122], [9.294, 2.603, 0.142], [8.727, 5.501, 7.356], [10.389, 5.469, 9.471], [4.738, 10.463, 4.269], [3.291, 1.452, 3.053], [8.135, 4.538, 4.765], [6.715, 2.434, 0.757], [8.38, 0.026, 0.716], [9.539, 0.632, 3.033], [10.489, 2.958, 8.365], [2.478, 4.593, 8.837], [1.102, 3.542, 10.514], [2.558, 9.986, 10.48], [6.891, 3.159, 8.597], [7.748, 0.887, 9.476], [7.75, 4.702, 10.682], [8.465, 1.974, 6.959], [3.27, 6.229, 6.659], [3.024, 7.589, 8.835], [10.617, 6.955, 5.364], [4.485, 3.318, 10.158], [1.821, 5.785, 4.314], [3.902, 10.509, 7.93], [0.695, 5.025, 7.013], [9.729, 7.452, 0.786], [2.818, 0.969, 5.895], [4.341, 2.812, 7.453], [8.476, 6.984, 9.429], [0.451, 10.096, 1.664], [6.995, 0.103, 2.902], [5.965, 4.645, 6.506], [10.319, 5.567, 3.124], [5.748, 8.738, 6.76], [8.474, 8.791, 7.093], [6.26, 0.698, 7.416], [5.092, 5.559, 9.003], [3.279, 4.01, 5.134], [7.064, 8.192, 0.426], [5.473, 10.646, 0.558], [8.752, 9.016, 2.602], [2.318, 1.678, 8.809], [5.866, 8.48, 3.138], [2.68, 1.716, 0.411], [7.3, 9.714, 4.99], [10.748, 7.703, 8.104], [4.133, 8.036, 0.469], [1.039, 7.78, 10.829], [9.972, 0.333, 8.138]], "Si": [[0.258, 0.431, 2.697], [8.463, 10.541, 2.296], [7.302, 1.701, 8.093], [6.173, 9.893, 3.841], [7.218, 8.548, 6.125], [8.021, 3.382, 0.714], [10.067, 1.801, 7.37], [0.381, 6.564, 3.934]], "Sr": [[7.801, 2.159, 4.467], [3.379, 10.201, 1.93], [2.82, 8.632, 6.704], [5.154, 5.208, 0.628]]}}, "structure_relaxed_by_dft": {"cubic_cell_side_angstrom": 10.895, "positions_angstrom": {"Al": [[8.229, 7.67, 1.623], [6.801, 0.813, 0.193], [1.097, 0.397, 5.677], [3.526, 6.001, 8.379], [7.82, 8.52, 9.667], [5.551, 10.054, 7.885], [5.534, 8.978, 0.034], [2.668, 8.278, 10.345], [8.687, 5.089, 3.229], [6.195, 6.856, 3.722], [3.319, 4.985, 3.603], [9.436, 0.228, 9.946], [7.472, 5.366, 6.127], [10.36, 6.339, 6.994], [5.282, 3.826, 8.672], [4.04, 1.17, 4.548], [8.612, 5.291, 9.211], [0.072, 2.389, 0.366], [1.886, 0.594, 10.142], [10.35, 7.274, 9.898], [0.67, 4.313, 8.819], [10.145, 9.387, 7.661], [2.125, 5.136, 5.996], [4.818, 3.536, 5.903], [3.465, 1.259, 7.551], [2.775, 3.092, 9.944], [0.244, 8.338, 1.455], [2.496, 2.497, 1.97]], "O": [[10.882, 1.693, 5.997], [0.866, 7.785, 2.977], [6.253, 9.251, 9.288], [4.845, 5.819, 3.429], [7.1, 7.042, 5.357], [9.393, 9.365, 9.59], [8.296, 3.709, 2.278], [7.568, 6.388, 2.652], [0.678, 1.939, 2.059], [0.153, 0.807, 10.459], [5.377, 2.241, 4.89], [0.683, 9.878, 6.634], [1.114, 0.073, 3.981], [3.011, 4.146, 2.12], [9.299, 2.6, 0.151], [8.73, 5.509, 7.36], [10.393, 5.476, 9.477], [4.724, 10.463, 4.259], [3.295, 1.461, 3.047], [8.141, 4.547, 4.769], [6.718, 2.428, 0.761], [8.389, 0.019, 0.719], [9.538, 0.632, 3.041], [10.491, 2.963, 8.362], [2.48, 4.591, 8.832], [1.1, 3.549, 10.508], [2.556, 9.986, 10.472], [6.886, 3.149, 8.599], [7.758, 0.888, 9.486], [7.753, 4.702, 10.679], [8.466, 1.969, 6.959], [3.26, 6.229, 6.663], [3.029, 7.586, 8.843], [10.63, 6.971, 5.37], [4.478, 3.315, 10.167], [1.816, 5.782, 4.314], [3.901, 10.509, 7.931], [0.689, 5.033, 7.018], [9.733, 7.463, 0.784], [2.824, 0.974, 5.892], [4.348, 2.806, 7.456], [8.474, 6.992, 9.434], [0.441, 10.104, 1.658], [6.991, 0.101, 2.901], [5.966, 4.648, 6.506], [10.314, 5.591, 3.123], [5.754, 8.728, 6.766], [8.492, 8.793, 7.082], [6.27, 0.677, 7.423], [5.09, 5.55, 9.005], [3.281, 4.015, 5.141], [7.071, 8.199, 0.435], [5.48, 10.641, 0.553], [8.752, 9.011, 2.615], [2.32, 1.677, 8.805], [5.866, 8.477, 3.144], [2.659, 1.716, 0.407], [7.293, 9.725, 4.996], [10.752, 7.706, 8.11], [4.132, 8.035, 0.47], [1.042, 7.785, 10.83], [9.975, 0.335, 8.145]], "Si": [[0.255, 0.432, 2.702], [8.464, 10.538, 2.303], [7.304, 1.692, 8.098], [6.167, 9.897, 3.842], [7.226, 8.549, 6.125], [8.022, 3.384, 0.716], [10.069, 1.8, 7.37], [0.388, 6.58, 3.935]], "Sr": [[7.805, 2.163, 4.455], [3.388, 10.227, 1.914], [2.824, 8.625, 6.713], [5.14, 5.21, 0.636]]}}, "run_times": ["melt and quench on the learned potential PET-MAD-S 1.6 (with VASP's single points, to correct its pressure), 6 runs (102 to 103 atoms): 4,556 to 8,077 s each on 4 vCPUs (AMD EPYC).", "r²SCAN+rVV10 relaxation in VASP, 6 runs (102 to 103 atoms): 168 to 432 s each on 16 vCPUs (AMD EPYC, Intel Xeon).", "r²SCAN response to a field in VASP, 4 runs (102 to 103 atoms): 568 to 1,043 s each on 16 vCPUs (AMD EPYC, Intel Xeon).", "r²SCAN+rVV10 force constants in VASP, 4 runs (102 to 103 atoms): 429 to 568 s each on 16 vCPUs (AMD EPYC, Intel Xeon).", "r²SCAN+rVV10 elastic constants in VASP, 5 runs (102 to 103 atoms): 813 to 1,144 s each on 16 vCPUs (AMD EPYC, Intel Xeon).", "HSE06 levels in VASP, 4 runs (102 to 103 atoms): 90 to 200 s each on 16 vCPUs (AMD EPYC, Intel Xeon).", "r²SCAN optical spectrum in VASP, 4 runs (102 to 103 atoms): 273 to 689 s each on 16 vCPUs (AMD EPYC, Intel Xeon).", "r²SCAN+rVV10 elastic constants in VASP, with no result: 760 s on 16 vCPUs (Intel Xeon)."]}